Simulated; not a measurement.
{"formula": "PbEr2S4", "space_group": "Pnma", "property": "elastic stiffness", "method": {"name": "r²SCAN, from the stresses under strains of about 1% with the atoms relaxed, at 0 K", "program": "our DFT code", "known_error": "In our tests of r²SCAN on semiconductors and insulators without moments, the bulk modulus was typically 6% from the measured one (167 crystals), and the shear modulus 4%, mostly too high (57)."}, "notes": ["The constants are the independent ones, in Voigt's notation, with x along a and y in the plane of a and b.", "The first three moduli are a polycrystal's, as Hill's means of Reuss's and Voigt's bounds, and they give the sound speeds and the Debye temperature. The hydrostatic bulk modulus is a single crystal's, in the limit of zero pressure. The minimum conductivity is Cahill's estimate of what vibrations alone would carry in the same solid fully disordered, at high temperature, and isn't the crystal's.", "An elastically stable crystal can still have unstable vibrations.", "With 4f held in the core, any softening from those electrons' order or their response to a strain is left out. In our tests on 19 such crystals of trivalent lanthanides, eight of them elements, the bulk modulus was typically 4% from the measured one.", "The values leave out spin–orbit coupling.", "The remaining notes are on the crystal's structure and ground state.", "Er is calculated as trivalent, with its 4f electrons held in the core, so their moment and levels are left out. Its PAW file is pslibrary's, regenerated with an added f projector that was set by agreement with VASP.", "The gap in r²SCAN is usually too narrow, but the 4f levels that are left out, above all Pr's and Tb's, can really lie inside a wide gap, and make the real one narrower still.", "With spin–orbit coupling a gap in r²SCAN is usually too narrow, so it needn't be nearer the real one than the gap without.", "The ground state's values with spin–orbit coupling are our DFT code's without it, plus the changes that VASP finds in r²SCAN, since our DFT code can't add it with our PAW files that hold 4f electrons in the core."], "caution": "The crystal's structure or ground state is in some doubt; see the notes after the results.", "structure": {"cell": {"a": 11.982, "b": 3.939, "c": 14.298}, "sites": [["Pb", "4c", 0.2251, 0.25, 0.163], ["Er", "4c", 0.0607, 0.25, 0.3907], ["Er", "4c", 0.0835, 0.25, 0.8994], ["S", "4c", 0.0878, 0.25, 0.5766], ["S", "4c", 0.2942, 0.25, 0.8306], ["S", "4c", 0.3734, 0.25, 0.527], ["S", "4c", 0.4827, 0.25, 0.2876]], "relaxed_in": "r²SCAN", "starting_structure": "a calculated one from the Materials Project"}, "values": {"bulk_modulus_GPa": 59.7, "shear_modulus_GPa": 30.6, "young_modulus_GPa": 78.4, "poisson_ratio": 0.28, "elastically_stable": true, "elastic_constants_GPa": {"C11": 100, "C12": 31.5, "C13": 29.7, "C22": 125, "C23": 41.2, "C33": 112, "C44": 40.2, "C55": 21.9, "C66": 20.3}, "density_g_per_cm3": 6.59, "hydrostatic_bulk_modulus_GPa": 59.3, "bulk_modulus_bounds_GPa": [59.3, 60.2], "shear_modulus_bounds_GPa": [29.1, 32.1], "universal_anisotropy_index": 0.53, "bulk_over_shear_modulus": 1.95, "young_moduli_along_x_y_z_GPa": [88.3, 105, 94.5], "linear_compressibilities_along_x_y_z_per_TPa": [6.98, 4.47, 5.42], "longitudinal_sound_speed_km_per_s": 3.9, "transverse_sound_speed_km_per_s": 2.15, "mean_sound_speed_km_per_s": 2.4, "debye_temperature_K": 247, "minimum_lattice_thermal_conductivity_W_per_m_K": 0.55}, "measured": ["Measured on Er2PbS4 (orthorhombic, Cmc21): density 6.616 g/cm³ (X-ray density)."], "ground_state": {"method": "r²SCAN", "program": "our DFT code", "energy_above_hull_meV_per_atom": 0, "magnetic_order_without_4f_moments": "none"}, "notes_on_the_results": {"notes": ["The remaining notes are on the crystal's structure and ground state.", "The ground state's band edges weren't searched for again with spin–orbit coupling, so its gap with that may be too wide."]}, "run_times": {"this_property": ["Our DFT code, r²SCAN relaxation in a fixed cell for the elastic constants, 7 runs (28 atoms, 32 k-points): from 24 s to 1.9 min (both of those: 6 steps) on 16 vCPUs, summing to 6.8 min."]}}